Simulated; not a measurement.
{"formula": "Sc4AuGa3", "space_group": "P4/mmm", "property": "Mössbauer parameters", "of": {"nucleus": "197Au"}, "method": {"name": "r²SCAN", "program": "dft", "known_error": "Those of linear gold(I) were 11 to 38% too small, and those of square-planar gold(III) up to 1.9 mm/s off, most of all where the measured one is near zero."}, "notes": ["Spin–orbit coupling is left out, which can move the gradients at and beside Au. In our tests it moved some heavy elements' by next to nothing, and Bi's in Bi₂Se₃ by over half.", "The line was fitted to shifts from −1.47 to +2.45 mm/s, so one outside that range may be further off."], "caution": "Some of these results are doubtful; see the notes after them.", "structure": {"cell": {"a": 3.376, "c": 13.263}, "sites": [["Sc", "2g", 0, 0, 0.1267], ["Sc", "2g", 0, 0, 0.3761], ["Au", "1c", 0.5, 0.5, 0], ["Ga", "1d", 0.5, 0.5, 0.5], ["Ga", "2h", 0.5, 0.5, 0.2526]], "relaxed_in": "r²SCAN", "starting_structure": "a calculated one from the Alexandria database"}, "values": {"sites": {"Au": {"isomer_shift_mm_per_s": null, "quadrupole_splitting_mm_per_s": -0.12}}}, "ground_state": {"method": "r²SCAN", "program": "dft", "energy_above_hull_meV_per_atom": 40, "magnetic_order": "none"}, "notes_on_the_results": {"notes": ["The parameters are for atoms at rest. Velocities are for the γ ray of 77.3 keV. The splitting has the sign of eQVzz, for the ground level's tabulated quadrupole moment Q of +547 mb (Stone, IAEA, INDC(NDS)-0833, 2021).", "At Au the isomer shift comes out as +5.48 mm/s.", "At Au, a coarser mesh of k-points changes the quadrupole splitting by 0.04 mm/s.", "So its gradient, in 10²¹ V/m², isn't given as a value: Vzz = −1.18 along c and η = 0.", "By Löwdin's projections in the DFT code, Au's d orbitals hold 9.57 electrons, and dxy + dx²−y² − (dxz + dyz)/2 − dz² is +0.01, with z along the axis of Vzz. These counts move charge from anions to cations, so they compare only between sites with like neighbours, and to about 0.03 electron. A positive imbalance makes Vzz more positive, but uneven p orbitals, which aren't counted, often outweigh it.", "The isomer shift is against a source in Pt, from the density at the nucleus by a straight line that is fitted to the measured shifts of 12 sites. It misses those by nearly a fifth of their range, so the shift isn't given as a value."]}, "run_times": {"this_property": ["r²SCAN single point with electric field gradients (8 atoms, 2,592 k-points): 3.2 min on 4 vCPUs (Intel Xeon).", "r²SCAN single point with electric field gradients on a coarser k-mesh as a check (8 atoms, 1,200 k-points): 51 s on 4 vCPUs (Intel Xeon).", "r²SCAN single point (8 atoms, 576 k-points): 27 s on 4 vCPUs (Intel Xeon).", "Together these used 18 vCPU-minutes."]}}